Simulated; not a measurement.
{"formula": "YTi0.25Fe0.75O3", "space_group": "Pnma", "property": "random alloy", "of": {"alloy": "YTi1-xFexO3", "x": 0.75}, "method": {"name": "r²SCAN+U (U = 2.5 eV on Fe and 1.4 eV on Ti) on a special quasirandom cell of 80 atoms, at 0 K and without the entropy of mixing; the gap is HSE06's without spin–orbit coupling, from that cell's highest filled level to its lowest empty one", "program": "The DFT code, and icet 4.0 for the arrangement", "known_error": "In our tests on 44 magnetic insulators of 3d metals, HSE06 missed the measured gap, mostly an edge of absorption, by 0.7 eV on average, and was usually too wide."}, "notes": ["The gap is that of one small arrangement, whose outermost levels may lie on a few atoms, so it can differ in a larger cell.", "In our tests two codes' mixing energies differed by up to 1.3 meV per atom, which here would be 0.03 eV in the interaction parameter.", "HSE06 can hold up the moments of an open d shell, and open a false gap in a compound that is really a metal, or make a real gap far too wide.", "r²SCAN+U can choose the wrong magnetic order for an end member, or give one to a crystal that really has none.", "The cell holds only 4 Ti atoms, so it is a rough stand-in for a random alloy.", "The distances are means over each shared site's 6 nearest atoms.", "The formation energy is relative to hcp Y (ferromagnetic in r²SCAN, unlike the real metal; the moments lower that metal by about 40 meV per Y atom), Fe's fitted energy, Ti's fitted energy and O₂'s fitted energy."], "caution": "Some of these results are doubtful; see the notes after them.", "structure": {"cell": {"a": 5.643, "b": 7.643, "c": 5.297}, "sites": [["Y", "4c", 0.072, 0.25, 0.4798], [{"Ti": 0.25, "Fe": 0.75}, "4a", 0, 0, 0], ["O", "4c", 0.4574, 0.25, 0.617], ["O", "8d", 0.1937, 0.5594, 0.6907]], "relaxed_in": "r²SCAN+U", "starting_structure": "one between the relaxed YTiO3 and YFeO3, both begun in the structure of YTiO3, which is a measured one from the Crystallography Open Database"}, "values": {"band_gap_eV": 1.57, "mixing_energy_meV_per_atom": -28.7, "interaction_parameter_eV_per_shared_site": -0.764, "formation_energy_eV_per_atom": -3.08, "net_spin_moment_μB_per_atom": 0.0, "mean_sizes_of_spin_moments_in_atomic_spheres_μB": {"Fe": 3.73}, "density_g_per_cm3": 5.55, "volume_Å3_per_atom": 11.42, "volume_above_vegards_law_percent": 0.4, "mean_nearest_neighbour_distances_Å": {"Ti–O": 1.97, "Fe–O": 2.05}}, "ground_state": {"method": "r²SCAN+U", "program": "dft", "energy_above_hull_meV_per_atom": 13}, "notes_on_the_results": {"notes": ["Among measured and predicted phases the hull is of YFeO3 (Pnma), Y2TiO5 (Pnma), Fe3O4 (Imma) and Fe, and lies 42 meV per atom below the end members in this structure, from which the mixing energy is taken.", "The cell's spins were started in the antiferromagnetic order that was found for YFeO3, with its ions' orbitals filled as in the end members. Another cell, which was started in YTiO3's order, gave a mixing energy of −10.9 meV per atom, at x = 0.75. No other start was tried, so a lower state may exist, and a real alloy's spins may be disordered. The mixing energy is taken from each end member's own lowest state, which for YTiO3 is ferromagnetic.", "A U can give moments to a compound with one d electron that really has none, as it does the metal SrVO₃, and VO₂, whose ions really pair. An end member here has similarly small moments, so the alloy's values may share that doubt.", "The structure is the supercell's average, in YTiO3's symmetry, and the atoms lie up to 0.18 Å from its sites. A learned potential took the relaxation's first steps, and DFT finished it.", "The lowest calculated mixture of competing phases rests on the fitted energy of Fe, with which that metal's compounds are usually off by 0.1 eV for each of its atoms, and seldom by over 0.3. Alloys and other metal-rich compounds of Fe are left out in r²SCAN+U, and one of them might lower the mixture."]}, "run_times": {"this_property": ["r²SCAN+U single point, 13 runs (spin-polarised): from 8 s (20 atoms, 36 k-points) to 36 s (20 atoms, 180 k-points) on 16 vCPUs, summing to 4.3 min.", "r²SCAN+U single point, 18 runs: from 7 s (20 atoms, 24 k-points, spin-polarised, light settings) to 7.1 min (40 atoms, 100 k-points, spin-polarised) on 4 vCPUs, summing to 15 min.", "r²SCAN+U search for the lowest filling of the orbitals, 3 runs (20 atoms, 18 k-points, spin-polarised, light settings): 13 to 69 s each on 4 vCPUs (Intel Xeon), summing to 2.5 min.", "r²SCAN+U relaxation (20 atoms, 90 k-points, spin-polarised, 8 steps): 5 s on one H100 GPU.", "r²SCAN+U single point with band energies, 2 runs (20 atoms, 200 k-points, spin-polarised): 33 s (bands at 15 k-points) and 73 s (bands at 72 k-points) on 4 vCPUs.", "r²SCAN+U single point with band energies (20 atoms, 200 k-points, bands at 10 k-points, spin-polarised): 16 s on 16 vCPUs (Intel Xeon).", "The learned potential PET-OMat, first guess at the structure, which DFT may not use (20 atoms): 8 s on 4 vCPUs (AMD EPYC).", "r²SCAN+U single point, 18 runs: from 14 s (20 atoms, 36 k-points, spin-polarised, light settings) to 84 s (20 atoms, 54 k-points, spin-polarised) on 4 vCPUs (Intel Xeon), summing to 9.4 min.", "r²SCAN+U single point, 15 runs (spin-polarised): from 8 s (20 atoms, 36 k-points, light settings) to 18 min (80 atoms, 48 k-points) on 16 vCPUs, summing to 35 min.", "r²SCAN+U relaxation, 5 runs (spin-polarised): from 8 s (20 atoms, 36 k-points, 5 steps) to 38 min (80 atoms, 3×3×3 k-mesh, 7 steps) on 16 vCPUs (Intel Xeon), summing to 58 min.", "r²SCAN+U single point with band energies, 4 runs (spin-polarised): from 25 s (20 atoms, 180 k-points, bands at 5 k-points) to 26 min (80 atoms, 48 k-points, bands at 38 k-points) on 16 vCPUs (Intel Xeon), summing to 43 min.", "The learned potential PET-OMat, relaxations of the shaken end members, with the choice of their supercell (80 atoms): 41 s on 4 vCPUs (AMD EPYC).", "icet and the learned potential PET-OMat, search for a special quasirandom structure, and its relaxation to start DFT from (80 atoms): 52 s on 4 vCPUs (AMD EPYC).", "r²SCAN+U relaxation, unconverged (80 atoms, 3×3×3 k-mesh, spin-polarised, 6 steps): 21 min on 16 vCPUs (Intel Xeon).", "HSE06 single point with band energies (80 atoms, 8 k-points, bands at 1 k-point, spin-polarised): 5.9 min on 32 vCPUs (Intel Xeon).", "Together these used 48 vCPU-hours and 5 s of an H100.", "Its runs, timed or not, include those on its pure end members."]}}